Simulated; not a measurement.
{"formula": "In2Se3", "space_group": "Imm2", "property": "point defect", "of": {"defect": "Zn on In's site"}, "method": {"name": "r²SCAN+rVV10 supercell at one k-point, searched from several starting structures in PBEsol, corrected for its size, and set against HSE06's band edges", "program": "VASP 6.6.1, with our DFT code for the band edges and the permittivity, and pydefect 0.10.1 for the correction", "known_error": "Twenty-four acceptors' levels were 0.26 eV from measured ones on average, and mostly too deep, and localised holes were up to 0.8 eV too deep; formation energies were 0.5 eV off for Schottky and Frenkel pairs, nearly all in halides, and a like calculation of neutral oxygen vacancies was 0.8 eV off."}, "notes": ["Charges from +1 to −1 were calculated, in a supercell of 50 atoms whose images lie 12.3 Å apart. There, at one mean-value k-point, away from Γ, VASP relaxed eight defect structures with PBEsol, and then, with r²SCAN+rVV10, the best at each charge that the defect held. A relaxation stops, often at its first step in the second functional, once it is predicted to gain under 4 meV more in the first or 8 meV in the second, and that gain is counted. One that runs out of steps may have up to 50 meV left. The size correction (after Kumagai and Oba) uses a static permittivity of 9.5 to 16.2 by axis.", "Only the nearest neighbours are listed, so longer bonds may be left out."], "caution": "Some of these results are doubtful; see the notes after them.", "structure": {"cell": {"a": 4.084, "b": 12.31, "c": 5.777}, "sites": [["In", "4d", 0, 0.1584, 0], ["Se", "2a", 0, 0, 0.2767], ["Se", "4d", 0, 0.3473, 0.2102]], "relaxed_in": "r²SCAN+rVV10", "starting_structure": "a guess, made by putting other elements into another crystal's structure, and relaxing or resizing it with learned potentials"}, "values": {"host_band_gap_eV": 1.13, "stable_charges": [0, -1], "further_charges_may_be_stable": true, "transition_levels": [{"charges": "0/-1", "above_valence_band_eV": 0.52, "below_conduction_band_eV": 0.62, "kind": "hole localised at the defect"}], "formation_energy_with_fermi_level_at_valence_band_top_eV": {"0": 0.64, "-1": 1.15}, "formation_energy_with_fermi_level_in_mid_gap_eV": 0.59, "growth_for_these_energies": {"favours_the_defect": "most", "chemical_potentials_from_elements_at_0_K_eV": {"Zn": -1.86, "In": -1.65}, "in_equilibrium_with": ["elemental Se", "solid ZnIn₂Se₄ from the Materials Project"]}, "unpaired_electrons": {"0": 1, "-1": 0}, "capture_of_a_carrier": {"charge_before": 0, "captures": "electron", "zero_phonon_line_eV": 0.62, "relaxation_energy_eV": 0.47, "mean_phonon_energy_meV": 15, "huang_rhys_factor": 30.3, "classical_barrier_to_nonradiative_capture_eV": 0.01, "emission_peak_if_radiative_eV": null, "emission_width_at_300_K_eV": null}}, "ground_state": {"method": "r²SCAN+rVV10", "program": "our DFT code", "energy_above_hull_meV_per_atom": 14, "magnetic_order": "none"}, "notes_on_the_results": {"notes": ["Aligned by the mean electrostatic potential, HSE06's valence-band top lies 0.32 eV below r²SCAN+rVV10's, and its conduction-band bottom 0.19 eV above r²SCAN+rVV10's, whose gap is 0.62 eV with the supercell's settings. Unless it is said below, a deep level stays put while those edges move, so its depth changes by that edge's shift.", "At the level (0/−1) the hole is localised on a pair of Se that were 4.14 Å apart. Its energy is taken from the orbital that it empties, in the distorted cell with that orbital filled, since r²SCAN would spread it out, and moves with the valence-band top from r²SCAN to HSE06. It isn't known whether the defect can turn positive, since no starting structure put a second hole into the first one's distortion.", "At a charge of −1, it has 4 Se at 2.35 to 2.50 Å, where In had 4 Se at 2.52 to 2.64 Å. At a charge of 0 the defect has the localised hole. It is shared by two Se, which close from 4.14 to 3.45 Å and hold 51% and 25% of its orbital.", "At a charge of 0 the defect can capture an electron from the conduction-band bottom, which frees 0.62 eV. The atoms then move, by 6.9 amu^½ Å in mass-weighted distance, and give 0.47 eV to phonons, so the emission peaks at 0.15 eV. Of that relaxation, 0.10 eV is the correction for the cell's size, mostly for the ions' polarisation beyond it. The motion and its forces are only those within the cell. By the forces that set off that motion, the phonons' mean energy is 15 meV, and so the Huang–Rhys factor is 30. That makes the band 0.20 eV wide at half its height in the cold, and 0.37 eV at 300 K. The two states' parabolas cross 0.01 eV up, which is the classical barrier to capture without light. Any error in HSE06's gap passes into these energies. Stiff modes rule the phonons' mean energy, so the Huang–Rhys factor is a lower bound. By these energies so much of what the capture frees goes to phonons that it would hardly give light, so its peak and width are only for information. In our tests in GaN, this method's emission peaks were 0.15 to 0.9 eV too low.", "The remaining notes are on the crystal's structure and ground state.", "The crystal lies 14 meV per atom above another structure of this formula, one built by analogy with a form of In₂S₃, in space group I4_1/amd.", "Another structure of this formula, a measured one (COD 2106380) in space group P6_1, lies 10 meV per atom below the crystal.", "At its size, the gap in r²SCAN+rVV10 is typically 20 to 40% too narrow, by our tests, and can be under half the real one."]}, "run_times": {"this_property": ["Our DFT code, r²SCAN single point, 2 runs (5 atoms): 4 s (64 k-points) and 12 s (243 k-points) on 4 vCPUs.", "Our DFT code, r²SCAN single point with band energies, 2 runs (5 atoms, 144 k-points): 8 s (bands at 8 k-points) and 21 s (bands at 163 k-points) on 4 vCPUs.", "Our DFT code, HSE06 single point with band energies (5 atoms, 135 k-points, bands at 1 k-point): 65 s on 16 vCPUs (Intel Xeon).", "Our DFT code, r²SCAN single point with band energies (5 atoms, 135 k-points, bands at 4 k-points): 9 s on 4 vCPUs (Intel Xeon).", "Our DFT code, r²SCAN DFPT Γ-point phonons, permittivity and Born charges with their ground state (5 atoms, 243 k-points, further k-points of its own for the field's response): 67 s on 16 vCPUs (Intel Xeon).", "pydefect, finite-size charge corrections, 11 runs: 2 to 4 s each on 4 vCPUs (Intel Xeon), summing to 27 s.", "Its runs, timed or not, include those on the perfect crystal, and any on an element, but not those behind its hull of competing phases."]}}